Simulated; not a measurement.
{"series": "exchange with a surface group, as the crystal changes (reaction: NH₃(g) + C₂H₅* → NH₂* + C₂H₆(g); face: (0001); cover of the other sites: H; other atom's group: H)", "what_changes": "the crystal", "about": "These values are gathered from the members' own records, and the series may have further members that aren't given here. A pair of members is compared in the methods that have both. The methods disagree on it if two put it in opposite orders, each by more than any stated margin, and it's otherwise too close to tell if one is within that margin. Signs are counted likewise. A percentage is null where the mean size is within the margin. Agreement between methods doesn't show that they're right.", "quantities": [{"quantity": "the barrier from the lowest earlier minimum on the surface to the saddle, in eV", "methods_and_checks": ["Plane-wave PAW DFT on slabs in the DFT code, with no zero-point terms. A learned potential proposed the structures, r²SCAN+rVV10 converged them, and any other method is a single point on those. This sort of step hasn't been checked against measurements. Where 17 of our saddles' energies from the gas were set against experiments, mostly for small molecules on silicon and metals, r²SCAN+rVV10 was off by 0.38 eV on average (70% of their mean size), and too low in 16. On the same structures the error was 0.30 eV (55%) in rev-vdW-DF2, 0.28 eV (51%) in RPBE. RPBE has no dispersion term, so can put a state that dispersion binds, as it does a large adsorbed molecule, far too high. The methods' agreement is therefore also counted without it."], "members": [{"member": "AlN, at a surface Al atom, with one top atom in four uncovered", "note": "Its own record lists a doubt. It counts from the gas bound at another site.", "r²SCAN+rVV10": 1.42, "HSE06-D3(BJ)": 1.5, "rev-vdW-DF2": 1.33, "RPBE": 1.21, "ωB97M-V": 1.63}, {"member": "GaN, at a surface Ga atom, with one top atom in four uncovered", "note": "Its own record lists a doubt. It counts from the gas bound at another site.", "r²SCAN+rVV10": 1.55, "HSE06-D3(BJ)": 1.62, "rev-vdW-DF2": 1.48, "RPBE": 1.4, "ωB97M-V": 1.76}, {"member": "InN, at a surface In atom, with one top atom in four uncovered", "note": "Its own record lists a doubt.", "r²SCAN+rVV10": 1.43, "HSE06-D3(BJ)": 1.51, "rev-vdW-DF2": 1.38, "RPBE": 1.37, "ωB97M-V": 1.66}], "agreement": {"margin": 0.03, "all methods but RPBE": {"on_each_member's_sign": {"agree": 3, "disagree": 0}, "on_each_pair's_order": {"agree": 2, "disagree": 0, "too_close_to_tell": 1}}, "all methods": {"on_each_member's_sign": {"agree": 3, "disagree": 0}, "on_each_pair's_order": {"agree": 1, "disagree": 0, "too_close_to_tell": 2}}, "HSE06-D3(BJ) against r²SCAN+rVV10": {"on_each_member's_sign": {"agree": 3, "disagree": 0}, "on_each_pair's_order": {"agree": 2, "disagree": 0, "too_close_to_tell": 1}, "mean_difference": 0.0767, "mean_absolute_difference_as_percent_of_the_mean_size": 5.2, "mean_absolute_difference_in_changes_between_members_as_percent_of_their_mean_size": 7.7}, "rev-vdW-DF2 against r²SCAN+rVV10": {"on_each_member's_sign": {"agree": 3, "disagree": 0}, "on_each_pair's_order": {"agree": 2, "disagree": 0, "too_close_to_tell": 1}, "mean_difference": -0.07, "mean_absolute_difference_as_percent_of_the_mean_size": 4.8, "mean_absolute_difference_in_changes_between_members_as_percent_of_their_mean_size": 30.8}, "ωB97M-V against r²SCAN+rVV10": {"on_each_member's_sign": {"agree": 3, "disagree": 0}, "on_each_pair's_order": {"agree": 2, "disagree": 0, "too_close_to_tell": 1}, "mean_difference": 0.217, "mean_absolute_difference_as_percent_of_the_mean_size": 14.8, "mean_absolute_difference_in_changes_between_members_as_percent_of_their_mean_size": 15.4}, "RPBE against r²SCAN+rVV10": {"on_each_member's_sign": {"agree": 3, "disagree": 0}, "on_each_pair's_order": {"agree": 1, "disagree": 0, "too_close_to_tell": 2}, "mean_difference": -0.14, "mean_absolute_difference_as_percent_of_the_mean_size": 9.5, "mean_absolute_difference_in_changes_between_members_as_percent_of_their_mean_size": 115.4}}}, {"quantity": "the largest rise on the whole way from the reactants to the products, any desorption included, in eV", "methods_and_checks": ["Plane-wave PAW DFT on slabs in the DFT code, with no zero-point terms. A learned potential proposed the structures, r²SCAN+rVV10 converged them, and any other method is a single point on those. This sort of step hasn't been checked against measurements. Where 17 of our saddles' energies from the gas were set against experiments, mostly for small molecules on silicon and metals, r²SCAN+rVV10 was off by 0.38 eV on average (70% of their mean size), and too low in 16. On the same structures the error was 0.30 eV (55%) in rev-vdW-DF2, 0.28 eV (51%) in RPBE. RPBE has no dispersion term, so can put a state that dispersion binds, as it does a large adsorbed molecule, far too high. The methods' agreement is therefore also counted without it."], "members": [{"member": "AlN, at a surface Al atom, with one top atom in four uncovered", "note": "Its own record lists a doubt. It counts from the gas bound at another site.", "r²SCAN+rVV10": 1.42, "HSE06-D3(BJ)": 1.5, "rev-vdW-DF2": 1.33, "RPBE": 1.21, "ωB97M-V": 1.63}, {"member": "GaN, at a surface Ga atom, with one top atom in four uncovered", "note": "Its own record lists a doubt. It counts from the gas bound at another site.", "r²SCAN+rVV10": 1.55, "HSE06-D3(BJ)": 1.62, "rev-vdW-DF2": 1.48, "RPBE": 1.4, "ωB97M-V": 1.76}, {"member": "InN, at a surface In atom, with one top atom in four uncovered", "note": "Its own record lists a doubt.", "r²SCAN+rVV10": 1.43, "HSE06-D3(BJ)": 1.51, "rev-vdW-DF2": 1.38, "RPBE": 1.37, "ωB97M-V": 1.66}], "agreement": {"margin": 0.03, "all methods but RPBE": {"on_each_member's_sign": {"agree": 3, "disagree": 0}, "on_each_pair's_order": {"agree": 2, "disagree": 0, "too_close_to_tell": 1}}, "all methods": {"on_each_member's_sign": {"agree": 3, "disagree": 0}, "on_each_pair's_order": {"agree": 1, "disagree": 0, "too_close_to_tell": 2}}, "HSE06-D3(BJ) against r²SCAN+rVV10": {"on_each_member's_sign": {"agree": 3, "disagree": 0}, "on_each_pair's_order": {"agree": 2, "disagree": 0, "too_close_to_tell": 1}, "mean_difference": 0.0767, "mean_absolute_difference_as_percent_of_the_mean_size": 5.2, "mean_absolute_difference_in_changes_between_members_as_percent_of_their_mean_size": 7.7}, "rev-vdW-DF2 against r²SCAN+rVV10": {"on_each_member's_sign": {"agree": 3, "disagree": 0}, "on_each_pair's_order": {"agree": 2, "disagree": 0, "too_close_to_tell": 1}, "mean_difference": -0.07, "mean_absolute_difference_as_percent_of_the_mean_size": 4.8, "mean_absolute_difference_in_changes_between_members_as_percent_of_their_mean_size": 30.8}, "ωB97M-V against r²SCAN+rVV10": {"on_each_member's_sign": {"agree": 3, "disagree": 0}, "on_each_pair's_order": {"agree": 2, "disagree": 0, "too_close_to_tell": 1}, "mean_difference": 0.217, "mean_absolute_difference_as_percent_of_the_mean_size": 14.8, "mean_absolute_difference_in_changes_between_members_as_percent_of_their_mean_size": 15.4}, "RPBE against r²SCAN+rVV10": {"on_each_member's_sign": {"agree": 3, "disagree": 0}, "on_each_pair's_order": {"agree": 1, "disagree": 0, "too_close_to_tell": 2}, "mean_difference": -0.14, "mean_absolute_difference_as_percent_of_the_mean_size": 9.5, "mean_absolute_difference_in_changes_between_members_as_percent_of_their_mean_size": 115.4}}}, {"quantity": "the saddle's energy from the gas, in eV", "methods_and_checks": ["Plane-wave PAW DFT on slabs in the DFT code, with no zero-point terms. A learned potential proposed the structures, r²SCAN+rVV10 converged them, and any other method is a single point on those. This sort of step hasn't been checked against measurements. Where 17 of our saddles' energies from the gas were set against experiments, mostly for small molecules on silicon and metals, r²SCAN+rVV10 was off by 0.38 eV on average (70% of their mean size), and too low in 16. On the same structures the error was 0.30 eV (55%) in rev-vdW-DF2, 0.28 eV (51%) in RPBE. RPBE has no dispersion term, so can put a state that dispersion binds, as it does a large adsorbed molecule, far too high. The methods' agreement is therefore also counted without it."], "members": [{"member": "AlN, at a surface Al atom, with one top atom in four uncovered", "note": "Its own record lists a doubt.", "r²SCAN+rVV10": -1.13, "HSE06-D3(BJ)": -1.05, "rev-vdW-DF2": -1.01, "RPBE": -0.58, "ωB97M-V": -0.92}, {"member": "GaN, at a surface Ga atom, with one top atom in four uncovered", "note": "Its own record lists a doubt.", "r²SCAN+rVV10": -0.39, "HSE06-D3(BJ)": -0.32, "rev-vdW-DF2": -0.24, "RPBE": 0.24, "ωB97M-V": -0.19}, {"member": "InN, at a surface In atom, with one top atom in four uncovered", "note": "Its own record lists a doubt.", "r²SCAN+rVV10": -0.15, "HSE06-D3(BJ)": -0.08, "rev-vdW-DF2": -0.01, "RPBE": 0.43, "ωB97M-V": 0.01}], "agreement": {"margin": 0.03, "all methods but RPBE": {"on_each_member's_sign": {"agree": 2, "disagree": 0, "too_close_to_tell": 1}, "on_each_pair's_order": {"agree": 3, "disagree": 0}}, "all methods": {"on_each_member's_sign": {"agree": 1, "disagree": 2}, "on_each_pair's_order": {"agree": 3, "disagree": 0}}, "HSE06-D3(BJ) against r²SCAN+rVV10": {"on_each_member's_sign": {"agree": 3, "disagree": 0}, "on_each_pair's_order": {"agree": 3, "disagree": 0}, "mean_difference": 0.0733, "mean_absolute_difference_as_percent_of_the_mean_size": 13.2, "mean_absolute_difference_in_changes_between_members_as_percent_of_their_mean_size": 1.0}, "rev-vdW-DF2 against r²SCAN+rVV10": {"on_each_member's_sign": {"agree": 2, "disagree": 0, "too_close_to_tell": 1}, "on_each_pair's_order": {"agree": 3, "disagree": 0}, "mean_difference": 0.137, "mean_absolute_difference_as_percent_of_the_mean_size": 24.6, "mean_absolute_difference_in_changes_between_members_as_percent_of_their_mean_size": 3.1}, "ωB97M-V against r²SCAN+rVV10": {"on_each_member's_sign": {"agree": 2, "disagree": 0, "too_close_to_tell": 1}, "on_each_pair's_order": {"agree": 3, "disagree": 0}, "mean_difference": 0.19, "mean_absolute_difference_as_percent_of_the_mean_size": 34.1, "mean_absolute_difference_in_changes_between_members_as_percent_of_their_mean_size": 5.1}, "RPBE against r²SCAN+rVV10": {"on_each_member's_sign": {"agree": 1, "disagree": 2}, "on_each_pair's_order": {"agree": 3, "disagree": 0}, "mean_difference": 0.587, "mean_absolute_difference_as_percent_of_the_mean_size": 105.4, "mean_absolute_difference_in_changes_between_members_as_percent_of_their_mean_size": 8.2}}}, {"quantity": "the adsorption energy, in eV", "methods_and_checks": ["Plane-wave PAW DFT on slabs in the DFT code, with no zero-point terms. A learned potential proposed the structures, r²SCAN+rVV10 converged them, and any other method is a single point on those. This sort of step hasn't been checked against measurements. Where 17 of our saddles' energies from the gas were set against experiments, mostly for small molecules on silicon and metals, r²SCAN+rVV10 was off by 0.38 eV on average (70% of their mean size), and too low in 16. On the same structures the error was 0.30 eV (55%) in rev-vdW-DF2, 0.28 eV (51%) in RPBE. RPBE has no dispersion term, so can put a state that dispersion binds, as it does a large adsorbed molecule, far too high. The methods' agreement is therefore also counted without it."], "members": [{"member": "AlN, at a surface Al atom, with one top atom in four uncovered", "note": "Its own record lists a doubt.", "r²SCAN+rVV10": -2.56, "HSE06-D3(BJ)": -2.55, "rev-vdW-DF2": -2.35, "RPBE": -1.79, "ωB97M-V": -2.55}, {"member": "GaN, at a surface Ga atom, with one top atom in four uncovered", "note": "Its own record lists a doubt.", "r²SCAN+rVV10": -1.94, "HSE06-D3(BJ)": -1.94, "rev-vdW-DF2": -1.72, "RPBE": -1.16, "ωB97M-V": -1.95}, {"member": "InN, at a surface In atom, with one top atom in four uncovered", "note": "Its own record lists a doubt.", "r²SCAN+rVV10": -1.58, "HSE06-D3(BJ)": -1.6, "rev-vdW-DF2": -1.38, "RPBE": -0.93, "ωB97M-V": -1.65}], "agreement": {"margin": 0.03, "all methods but RPBE": {"on_each_member's_sign": {"agree": 3, "disagree": 0}, "on_each_pair's_order": {"agree": 3, "disagree": 0}}, "all methods": {"on_each_member's_sign": {"agree": 3, "disagree": 0}, "on_each_pair's_order": {"agree": 3, "disagree": 0}}, "HSE06-D3(BJ) against r²SCAN+rVV10": {"on_each_member's_sign": {"agree": 3, "disagree": 0}, "on_each_pair's_order": {"agree": 3, "disagree": 0}, "mean_difference": -0.00333, "mean_absolute_difference_as_percent_of_the_mean_size": 0.5, "mean_absolute_difference_in_changes_between_members_as_percent_of_their_mean_size": 3.1}, "rev-vdW-DF2 against r²SCAN+rVV10": {"on_each_member's_sign": {"agree": 3, "disagree": 0}, "on_each_pair's_order": {"agree": 3, "disagree": 0}, "mean_difference": 0.21, "mean_absolute_difference_as_percent_of_the_mean_size": 10.4, "mean_absolute_difference_in_changes_between_members_as_percent_of_their_mean_size": 2.0}, "ωB97M-V against r²SCAN+rVV10": {"on_each_member's_sign": {"agree": 3, "disagree": 0}, "on_each_pair's_order": {"agree": 3, "disagree": 0}, "mean_difference": -0.0233, "mean_absolute_difference_as_percent_of_the_mean_size": 1.5, "mean_absolute_difference_in_changes_between_members_as_percent_of_their_mean_size": 8.2}, "RPBE against r²SCAN+rVV10": {"on_each_member's_sign": {"agree": 3, "disagree": 0}, "on_each_pair's_order": {"agree": 3, "disagree": 0}, "mean_difference": 0.733, "mean_absolute_difference_as_percent_of_the_mean_size": 36.2, "mean_absolute_difference_in_changes_between_members_as_percent_of_their_mean_size": 13.3}}}, {"quantity": "the reaction energy, in eV", "methods_and_checks": ["Plane-wave PAW DFT on slabs in the DFT code, with no zero-point terms. A learned potential proposed the structures, r²SCAN+rVV10 converged them, and any other method is a single point on those. This sort of step hasn't been checked against measurements. Where 17 of our saddles' energies from the gas were set against experiments, mostly for small molecules on silicon and metals, r²SCAN+rVV10 was off by 0.38 eV on average (70% of their mean size), and too low in 16. On the same structures the error was 0.30 eV (55%) in rev-vdW-DF2, 0.28 eV (51%) in RPBE. RPBE has no dispersion term, so can put a state that dispersion binds, as it does a large adsorbed molecule, far too high. The methods' agreement is therefore also counted without it."], "members": [{"member": "AlN, at a surface Al atom, with one top atom in four uncovered", "note": "Its own record lists a doubt.", "r²SCAN+rVV10": -1.41, "HSE06-D3(BJ)": -1.3, "rev-vdW-DF2": -1.38, "RPBE": -1.65, "ωB97M-V": -1.32}, {"member": "GaN, at a surface Ga atom, with one top atom in four uncovered", "note": "Its own record lists a doubt.", "r²SCAN+rVV10": -0.66, "HSE06-D3(BJ)": -0.58, "rev-vdW-DF2": -0.65, "RPBE": -0.87, "ωB97M-V": -0.57}, {"member": "InN, at a surface In atom, with one top atom in four uncovered", "note": "Its own record lists a doubt.", "r²SCAN+rVV10": -0.78, "HSE06-D3(BJ)": -0.66, "rev-vdW-DF2": -0.71, "RPBE": -0.87, "ωB97M-V": -0.7}], "agreement": {"margin": 0.03, "all methods but RPBE": {"on_each_member's_sign": {"agree": 3, "disagree": 0}, "on_each_pair's_order": {"agree": 3, "disagree": 0}}, "all methods": {"on_each_member's_sign": {"agree": 3, "disagree": 0}, "on_each_pair's_order": {"agree": 2, "disagree": 0, "too_close_to_tell": 1}}, "HSE06-D3(BJ) against r²SCAN+rVV10": {"on_each_member's_sign": {"agree": 3, "disagree": 0}, "on_each_pair's_order": {"agree": 3, "disagree": 0}, "mean_difference": 0.103, "mean_absolute_difference_as_percent_of_the_mean_size": 10.9, "mean_absolute_difference_in_changes_between_members_as_percent_of_their_mean_size": 5.3}, "rev-vdW-DF2 against r²SCAN+rVV10": {"on_each_member's_sign": {"agree": 3, "disagree": 0}, "on_each_pair's_order": {"agree": 3, "disagree": 0}, "mean_difference": 0.0367, "mean_absolute_difference_as_percent_of_the_mean_size": 3.9, "mean_absolute_difference_in_changes_between_members_as_percent_of_their_mean_size": 8.0}, "ωB97M-V against r²SCAN+rVV10": {"on_each_member's_sign": {"agree": 3, "disagree": 0}, "on_each_pair's_order": {"agree": 3, "disagree": 0}, "mean_difference": 0.0867, "mean_absolute_difference_as_percent_of_the_mean_size": 9.1, "mean_absolute_difference_in_changes_between_members_as_percent_of_their_mean_size": 1.3}, "RPBE against r²SCAN+rVV10": {"on_each_member's_sign": {"agree": 3, "disagree": 0}, "on_each_pair's_order": {"agree": 2, "disagree": 0, "too_close_to_tell": 1}, "mean_difference": -0.18, "mean_absolute_difference_as_percent_of_the_mean_size": 18.9, "mean_absolute_difference_in_changes_between_members_as_percent_of_their_mean_size": 20.0}}}]}